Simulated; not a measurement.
{"formula": "AgNiCo3O8", "space_group": "C2/m", "property": "relaxed structure and formation energy", "method": {"name": "r²SCAN+U (U = 2.4 eV on Ni and 2.3 eV on Co)", "program": "dft", "known_error": "On oxides and halides with a U in our tests, it missed measured formation enthalpies by 0.03 eV per atom and volumes by 1% on average. Its competing phases and elements may have used any of our builds. Put on one zero, their energies agreed within 0.13 meV per atom in nine of ten, but about one magnetic run in fifty ended in another state."}, "notes": ["The hull is built from a list of measured and predicted phases of these elements, in the same method. Most of those were relaxed by a learned potential and then loosely by DFT, which in a few left the potential's cell as it was.", "The energies of the metals with a U, and of O₂, F₂ and Cl₂, each have a shift that is fitted to measured formation enthalpies.", "A label such as Co1 counts that element's sites, in the structure's order.", "The formation energy is relative to fcc Ag, Ni's fitted energy, Co's fitted energy and O₂'s fitted energy.", "Our list of phases has no other structure of this formula, so none was compared.", "Its gap is called direct or indirect in the zone of the magnetic cell, which is twice as large as the crystal's primitive cell and folds its bands.", "In our tests on oxides, the gap in r²SCAN with a U missed measured ones by 0.5 eV on average, and was about as often too wide as too narrow.", "r²SCAN+U can choose the wrong magnetic order, or give one to a crystal that really has none.", "With a U, an order of the d orbitals can distort a crystal far more than it really does."], "caution": "Some of these results are doubtful; see the notes after them.", "values": {"formation_energy_eV_per_atom": -0.842, "energy_above_hull_meV_per_atom": 108, "band_gap_eV": 0.06, "gap_is_direct": false, "least_direct_gap_eV": 0.09, "density_g_per_cm3": 5.26, "volume_Å3_per_atom": 11.45, "magnetic_order": "antiferromagnetic", "kind_of_order_is_decided_in_this_method": true, "net_moment_μB_per_formula_unit": 0.0, "dimensions_of_bonding": 3, "is_polar": false, "nearest_neighbours_Å": {"Co–O": 1.87, "Ni–O": 1.87, "Ag–O": 2.18}, "neighbours": {"Ag": "6 O (4 at 2.18 and 2 at 2.80 Å) [2 more O at 3.27 Å]", "Ni": "6 O (2 at 1.87 and 4 at 1.97 Å) [NiO₆ octahedron, angles 83 to 97°]", "Co1 and Co2": "6 O at 1.87 to 1.89 Å [CoO₆ octahedron, angles 82 to 98°]", "O1": "3 Co (2 at 1.87 and 1 at 1.89 Å)", "O2": "2 Co at 1.87 Å, 1 Ni at 1.87 Å and 1 Ag at 2.80 Å", "O3": "2 Co at 1.89 Å, 1 Ni at 1.97 Å and 1 Ag at 2.18 Å"}, "shortest_distances_of_other_pairs_Å": {"Ni–Co": 2.81, "Co–Co": 2.81, "Ag–Co": 2.92}, "lowest_mixture_of_other_formulas": [{"formula": "Co3O4", "space_group": "Fd-3m", "share_of_atoms": 0.359, "formation_energy_eV_per_atom": -1.309, "structure_is_from": "the Materials Project"}, {"formula": "AgCoO2", "space_group": "P6_3/mmc", "share_of_atoms": 0.308, "formation_energy_eV_per_atom": -0.935, "structure_is_from": "the Materials Project"}, {"formula": "O2", "share_of_atoms": 0.169}, {"formula": "Ni7O8", "space_group": "Fm-3m", "share_of_atoms": 0.165, "formation_energy_eV_per_atom": -1.166, "structure_is_from": "our own calculations"}], "energy_above_that_mixture_meV_per_atom": 108}, "structure": {"cell": {"a": 9.817, "b": 5.621, "c": 5.834, "beta": 112.4}, "sites": [["Ag", "2a", 0, 0, 0], ["Ni", "2d", 0, 0.5, 0.5], ["Co", "2c", 0, 0, 0.5], ["Co", "4f", 0.25, 0.25, 0.5], ["O", "4i", 0.207, 0, 0.6735], ["O", "4i", 0.2951, 0, 0.3291], ["O", "8j", 0.0451, 0.2398, 0.3141]], "relaxed_in": "r²SCAN+U (U = 2.4 eV on Ni and 2.3 eV on Co)", "before_relaxation": {"source": "a calculated one, made by putting other elements into a structure from the Materials Project or the Crystallography Open Database and relaxing it with the learned potential PET-OMat", "space_group": "R-3m", "cell": {"a": 5.708, "c": 16.422}, "sites": [["Ag", "3a", 0, 0, 0], ["Ni", "3b", 0, 0, 0.5], ["Co", "9d", 0.5, 0, 0.5], ["O", "6c", 0, 0, 0.225], ["O", "18h", 0.1568, 0.8432, 0.1062]]}}, "notes_on_the_results": {"notes": ["A learned potential took the relaxation's first steps, and DFT finished it. Its relaxation looked for no distortion of lower symmetry, except any that an order of spins or orbitals brings. A separate calculation of its harmonic phonons, in the same method, gave an imaginary mode. That may mean that the crystal would distort at 0 K, but in a metal or a magnet it can also be only an error of that calculation. These values are for the structure as given.", "The crystal's relaxation began in space group R-3m with 13 atoms in the primitive cell, and didn't keep that symmetry.", "Through its 6 O, Ag shares edges with 6 Co, and corners with 6 Ni. Through its 6 O, Ni shares edges with 6 Co, and corners with 6 Ag. Through its 6 O, each Co shares edges with 2 Ag, 2 Ni and 4 Co.", "Occupations of the d shells' natural orbitals, out of 1 for each spin, with U = 2.3 eV on Co and 2.4 eV on Ni: Ni, majority 1.00 × 2, 0.99, 0.91, 0.72 and minority 1.00, 0.99 × 2, 0.32, 0.25; Co1, 0.99, 0.98 × 2, 0.36, 0.34 in both spins; Co2, majority 1.00 × 2, 0.99, 0.56, 0.54 and minority 0.99, 0.98, 0.45, 0.40, 0.16.", "The electrons with a U may settle in several states, and this is the lowest that a search found in this cell. The orbitals with a U have less symmetry than the starting structure, and the atoms were free to follow."]}, "run_times": {"relaxation_and_ground_state": ["r²SCAN+U single point, 2 runs (13 atoms, spin-polarised): 1.8 min (200 k-points, light settings) and 1.9 min (4×4×4 k-mesh) on 4 vCPUs (AMD EPYC).", "r²SCAN+U single point, 5 runs (spin-polarised, light settings): from 24 s (13 atoms, 180 k-points) to 65 s (26 atoms, 100 k-points) on 16 vCPUs (AMD EPYC), summing to 3.0 min.", "r²SCAN+U search for the lowest filling of the orbitals, 4 runs (spin-polarised, light settings): from 47 s (26 atoms, 15 k-points) to 4.3 min (13 atoms, 16 k-points) on 4 vCPUs (AMD EPYC), summing to 11 min.", "r²SCAN+U single point, 19 runs: from 13 s to 35 s (both of those: 13 atoms, 4×4×4 k-mesh, spin-polarised) on 4 vCPUs (AMD EPYC), summing to 6.8 min.", "r²SCAN+U single point, 39 runs (spin-polarised): from 10 s (13 atoms, 180 k-points, light settings) to 73 s (26 atoms, 288 k-points) on 16 vCPUs (AMD EPYC), summing to 18 min.", "r²SCAN+U relaxation, 12 runs (spin-polarised): from 14 s (13 atoms, 120 k-points, 2 steps) to 2.6 min (26 atoms, 162 k-points, 13 steps) on 16 vCPUs (AMD EPYC), summing to 15 min.", "r²SCAN+U single point with band energies, 2 runs (26 atoms, 288 k-points, spin-polarised): 55 s (bands at 33 k-points) and 1.9 min (bands at 219 k-points) on 16 vCPUs (AMD EPYC).", "Together these used 12 vCPU-hours."]}}